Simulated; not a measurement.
{"formula": "Ca2MnN3", "space_group": "C2/c", "property": "refractive index and optical absorption", "method": {"name": "r²SCAN by independent particles, moved to HSE06's gap, without excitons, local fields, phonons or spin–orbit coupling", "program": "dft", "known_error": "We have no test on magnets, and in our tests on 54 other crystals with direct gaps over 1.2 eV, it missed the refractive index measured below the gap by 3% on average."}, "notes": ["HSE06 can hold up moments and open a false gap in a compound that is really a metal, as many with one d electron or a mixed valence are.", "The onsets share the error of HSE06's gap. In our tests on 44 magnetic insulators of 3d metals, HSE06 missed the measured gap, mostly an edge of absorption, by 0.7 eV on average, and was usually too wide.", "The remaining notes are on the crystal's structure and ground state.", "r²SCAN can choose the wrong magnetic order, or give one to a crystal that really has none."], "caution": "Some of these results are doubtful; see the notes after them.", "values": {"refractive_index_at_long_wavelengths": 2.77, "electronic_permittivity": 7.66, "refractive_index_at_589_nm": 3.55, "refractive_index_at_589_nm_by_polarisation": {"along b": 3.32, "at 28° from c": 3.42, "at 26° from a": 3.88}, "birefringence_at_long_wavelengths": 0.07, "birefringence_at_589_nm": 0.561, "abbe_number": null, "onset_of_direct_absorption_at_1_per_μm_eV": 1.81, "onset_above_band_gap_eV": 0.03, "onset_of_direct_absorption_at_10_per_μm_eV": 2.18, "direct_absorption_at_589_nm_per_μm": 6.7, "efficiency_of_an_ideal_solar_cell_0.5_μm_thick_by_direct_absorption_percent": 25.2}, "structure": {"cell": {"a": 5.395, "b": 10.339, "c": 11.547, "beta": 91.78}, "sites": [["Ca", "8f", 0.2395, 0.2012, 0.3535], ["Ca", "8f", 0.2414, 0.1107, 0.9236], ["Mn", "8f", 0.2416, 0.4984, 0.8379], ["N", "4e", 0, 0.4282, 0.25], ["N", "4e", 0, 0.9819, 0.25], ["N", "8f", 0.2085, 0.3345, 0.8664], ["N", "8f", 0.2355, 0.0935, 0.5393]], "relaxed_in": "r²SCAN", "starting_structure": "a guess, made by putting other elements into another crystal's structure, and relaxing or resizing it with learned potentials"}, "ground_state": {"method": "r²SCAN", "program": "dft", "energy_above_hull_meV_per_atom": 0, "magnetic_order": "antiferromagnetic"}, "notes_on_the_results": {"notes": ["Every transition is moved up by 1.25 eV, which makes the least direct gap 1.78 eV, as in HSE06. That is also its band gap.", "The transition across r²SCAN's least direct gap is weak: its Kane energy 2|p|²/m is 0.08 eV, as a mean over polarisations. The first transition at that point whose mean Kane energy is 1 eV or more lies 2.19 eV higher.", "Some polarisation reaches 1 per μm at 1.78 eV, and at 2.01 eV all of them do, a spread of 0.23 eV. The first polarisation lies along b and the last nearly perpendicular to the ab plane, 90° apart.", "Up to 9 eV, the mean ε₂, smoothed by 0.1 eV, has peaks of 7.1 at 2.5 eV, 7.5 at 3.8 eV and 7.3 at 7.8 eV.", "Light of 589 nm lies above the direct gap, so the index there is the real part of a complex one, which we haven't tested and which can change fast with the wavelength. The mean index doesn't rise from 656 nm to 486, where it is 3.24 and 3.11, so it has no Abbe number.", "Sunlight (AM1.5G) offers 20.1 mA/cm² above the band gap of 1.78 eV, of which a film 500 nm thick on a mirror, with no reflection at its front, absorbs 18.5. With only the radiative loss of a perfect absorber with that gap, a film's efficiency would be 25.2%. That is as uncertain as the absorption near the edge.", "The shift exceeds the gap that it corrects, so the strength of the absorption near the edge is uncertain. Where that absorption is strong, the index is uncertain too, even at long wavelengths. In a magnet one shift for all transitions is crude, and those within an ion's own shell, which colour many such crystals, are missing.", "The remaining notes are on the crystal's structure and ground state.", "Without a U, the gap in r²SCAN of a compound with moments on an open d shell can be several times too narrow."]}, "run_times": {"this_property": ["HSE06 single point with band energies (48 atoms, 12 k-points, bands at 6 k-points, spin-polarised): 71 s on 32 vCPUs (AMD EPYC).", "r²SCAN single point with independent-particle optics (48 atoms, 64 k-points, 459 bands, k·p interpolation between the k-points, spin-polarised): 5.3 min on 16 vCPUs (AMD EPYC).", "r²SCAN single point with independent-particle optics (48 atoms, 64 k-points, 1 k-point for the optics, 181 empty bands, spin-polarised): 1.8 min on 16 vCPUs (AMD EPYC).", "Together these used 2.5 vCPU-hours."]}}